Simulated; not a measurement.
{"formula": "Ag3PO4", "space_group": "P-43n", "property": "relaxed structure and ground state", "method": {"name": "AM05", "program": "VASP 6.6.1", "in_general": "The crystal is relaxed with density functional theory in VASP, a plane-wave PAW code, using AM05, a GGA functional, with spin. DFT starts from a learned potential's guess (PET-MAD or PET-OMat) where that lies near the starting structure, and from the starting structure too where the guess goes far. A few collinear magnetic orders are tried wherever a moment survives, and the relaxation keeps the starting symmetry unless such an order lowers it. All this is at 0 K, for perfectly ordered crystals, without zero-point energy, spin–orbit coupling, a Hubbard U or long-range dispersion forces. VASP gives the energies, forces and stresses, and our own optimiser moves the atoms and the cell, with the stress corrected for the finite cutoff."}, "structure": {"cell": {"a": 6.003}, "sites": [["Ag", "6c", 0.25, 0.5, 0], ["P", "2a", 0, 0, 0], ["O", "8e", 0.15, 0.15, 0.15]], "relaxed_in": "AM05", "starting_structure": "a measured one from the Crystallography Open Database", "before_relaxation": {"space_group": "P-43n", "cell": {"a": 6.026}, "sites": [["Ag", "6c", 0.25, 0.5, 0], ["P", "2a", 0, 0, 0], ["O", "8e", 0.1486, 0.1486, 0.1486]]}}, "values": {"volume_Å3_per_atom": 13.52, "density_g_per_cm3": 6.43, "band_gap_eV": 0.15, "least_direct_gap_eV": 0.28, "magnetic_order": "none"}, "measured": ["Measured at an unlisted temperature: a = 6.026 Å (Masse et al., Zeitschrift für Kristallographie 144, 76, 1976; COD 1007043). The relaxed volume is 1.1% smaller. In the measured cell, the relaxed fractional coordinates put every atom within 0.02 Å of its measured place."], "notes_on_the_results": {"notes": ["Relaxed Ag₃PO₄: space group P-43n, 16 atoms in the primitive cell, 13.52 Å³ per atom, 6.43 g/cm³", "Neighbours: Ag has 4 O at 2.36 Å and 2 Ag at 3.00 Å [AgO₄, with angles of 94 and 151°]. P has 4 O at 1.56 Å. O has 1 P at 1.56 Å and 3 Ag at 2.36 Å.", "Elemental O couldn't be calculated in AM05, so there is no formation energy.", "Magnetism: no moments. No lower state came from starting with parallel or opposed spins.", "Band gap (AM05): 0.15 eV, indirect, from M to Γ. The least direct gap is 0.28 eV, at Γ."]}, "run_times": {"this_calculation": ["VASP, AM05 single point, 5 runs (16 atoms): from 14 s (3×3×3 k-mesh, spin-polarised, light settings) to 48 s (54 k-points, spin-polarised, light settings) on 32 vCPUs (AMD EPYC), summing to 2.9 min.", "The learned potential PET-OMat, finite-difference Hessian to precondition DFT's relaxation (16 atoms): 10 s on 4 vCPUs (AMD EPYC).", "VASP, AM05 relaxation (16 atoms, 54 k-points, 3 steps): 94 s on 32 vCPUs (AMD EPYC).", "VASP, AM05 single point with band energies (16 atoms, 5×5×5 k-mesh, bands at 84 k-points): 2.0 min on 32 vCPUs (AMD EPYC).", "Together these used 3.5 vCPU-hours."]}}